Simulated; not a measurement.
{"formula": "ZrTeS", "space_group": "C2/m", "property": "orbital make-up of the electronic states", "method": {"name": "r²SCAN+rVV10, with Löwdin's projections of the states", "program": "our DFT code", "known_error": "In our tests on 61 crystals, our DFT code and VASP agreed within 0.05 eV on a centre and 1 point on a share nine times in ten, but another choice of orbitals often changes a share by 10 to 60% of itself, and typically moves a centre by 0.1 eV, or by 0.3 for an early metal's d and 0.7 for a metal's p."}, "notes": ["Our DFT code projects the states on free atoms' orbitals, made orthogonal by Löwdin's method, and our own script averages over energy, so counts and shares are approximate.", "A shell's centre is the mean energy of the middle 80% of its filled states, over all its element's atoms, and its marks are the means around their 10% and 90% points. Its count includes its share of the bonds, so a formally empty shell has one too.", "Energies are from the Fermi level, and states are counted down to −17 eV. A shell may have gaps between its marks, so its centre is a mean and needn't be a level. Weight in a distant band can pull a mark far out, and the centre too.", "Densities of states are of both spins, and are converged to about 5%, except beside narrow peaks and in dips. Those at the Fermi level are averaged over about 0.1 eV, so beside a steep edge they take in its tail.", "The rest of the states lies in shells that aren't named, such as most elements' outer s, or in no orbital, as between the atoms. Most metals' empty p shells aren't projected on, so their neighbours' counts and shares take in part of that weight.", "These states are calculated without spin–orbit coupling, which would split Te 5p."], "caution": "The crystal's structure or ground state is in some doubt; see the notes after the results.", "values": {"filled_shells": {"Zr 4d": {"electrons_per_atom": 2.7, "centre_eV": null, "lower_mark_eV": null, "upper_mark_eV": -1.5}, "Te 5s": {"electrons_per_atom": 1.8, "centre_eV": -10.97, "lower_mark_eV": -11.3, "upper_mark_eV": -8.5}, "Te 5p": {"electrons_per_atom": 4.4, "centre_eV": -2.4, "lower_mark_eV": -4.4, "upper_mark_eV": -1.2}, "S 3p": {"electrons_per_atom": 4.6, "centre_eV": -3.82, "lower_mark_eV": -4.9, "upper_mark_eV": -1.8}}, "states_at_the_fermi_level_per_eV_per_atom": 0.043, "mean_states_per_eV_per_atom_in_ranges_from_the_fermi_level": {"−1.5 to 0 eV": 0.32, "−0.3 to 0 eV": 0.025, "0 to 0.3 eV": 0.16, "0 to 1.5 eV": 0.54}, "shares_at_the_fermi_level_percent": {"Zr 4d": 73, "Te 5p": 11, "S 3p": 11, "Te 5s": 1, "the rest": 5}, "states_at_the_fermi_level_per_eV_per_atom_of_its_element": {"Zr 4d": 0.093, "Te 5s": 0.001, "Te 5p": 0.015, "S 3p": 0.014}}, "structure": {"cell": {"a": 14.07, "b": 3.841, "c": 6.612, "beta": 113.2}, "sites": [["Zr", "4i", 0.2499, 0, 0.2638], ["Te", "4i", 0.108, 0, 0.8016], ["S", "4i", 0.3558, 0, 0.6785]], "relaxed_in": "r²SCAN+rVV10", "starting_structure": "a calculated one from the Alexandria database"}, "ground_state": {"method": "r²SCAN+rVV10", "program": "our DFT code", "energy_above_hull_meV_per_atom": 2, "magnetic_order": "none"}, "notes_on_the_results": {"notes": ["Part of Zr 4d lies far down, among the s bands, which pull its lower mark down to −9.2 eV, and can pull its centre too, which comes out at −3.66 eV, so neither is given as a value.", "Within 1.5 eV of the Fermi level the density of states, per eV and atom and averaged over about 0.1 eV, is highest (0.93) at the lower end of that range. Within 1.5 eV of the Fermi level it is lowest (0.022) at −0.10 eV.", "The remaining notes are on the crystal's structure and ground state.", "The ground state's bands, in r²SCAN+rVV10, touch or overlap only slightly, and that functional can close a real gap."]}, "run_times": {"this_property": ["Our DFT code, r²SCAN+rVV10 single point with density of states (6 atoms, 600 k-points, 3,564-point k-mesh for the density of states): 53 s on 16 vCPUs (Intel Xeon)."]}}